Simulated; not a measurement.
{"formula": "Eu3Ir4Ge4", "space_group": "I-43m", "property": "Mössbauer parameters", "of": {"nucleus": "193Ir"}, "method": {"name": "r²SCAN", "program": "dft", "known_error": "These runs use the DFT code's usual PAW data, as the ground state did."}, "notes": ["The hyperfine field rests on the calculated magnetic order, leaves out its orbital and dipolar parts, which can be as large, and isn't given as a value. It has hardly been tested at this nucleus, and may be several times off.", "Spin–orbit coupling is left out, which can move the gradients at and beside Eu and Ir. In our tests it moved some heavy elements' by next to nothing, and Bi's in Bi₂Se₃ by over half.", "The gradients are those of the magnetic state, whose order, uneven filling of the orbitals or slight distortion can give a site a gradient or an asymmetry that the structure's symmetry forbids.", "The remaining notes are on the crystal's structure and ground state.", "r²SCAN puts Eu's filled 4f levels too high, which narrows the gap of a compound of divalent Eu or closes it, and its volume can be 5% too small.", "r²SCAN can choose the wrong magnetic order in a metal."], "caution": "The crystal's structure or ground state is in some doubt; see the notes after the results.", "structure": {"cell": {"a": 7.649}, "sites": [["Eu", "6b", 0, 0.5, 0.5], ["Ir", "8c", 0.1324, 0.1324, 0.1324], ["Ge", "8c", 0.3117, 0.3117, 0.3117]], "relaxed_in": "r²SCAN", "starting_structure": "a calculated one from the Materials Project"}, "values": {"sites": {"Ir": {"isomer_shift_mm_per_s": -0.21, "quadrupole_splitting_mm_per_s": -0.55, "Vzz_1e21_V_per_m2": -3.56, "asymmetry": 0.08, "Vzz_axis": "along ⟨111⟩ (towards a neighbouring Ge)", "contact_hyperfine_field_T": null}}}, "ground_state": {"method": "r²SCAN", "program": "dft", "energy_above_hull_meV_per_atom": 7, "magnetic_order": "antiferromagnetic", "kind_of_order_is_decided_in_this_method": false}, "notes_on_the_results": {"notes": ["The parameters are for atoms at rest. Velocities are for the γ ray of 73 keV. The splitting has the sign of eQVzz, for the ground level's tabulated quadrupole moment Q of +751 mb (Stone, IAEA, INDC(NDS)-0833, 2021).", "At Ir the calculation gives a contact hyperfine field of size 2.3 T.", "By Löwdin's projections in the DFT code, Ir's d orbitals hold 8.06 electrons, and dxy + dx²−y² − (dxz + dyz)/2 − dz² is +0.06, with z along the axis of Vzz. These counts move charge from anions to cations, so they compare only between sites with like neighbours, and to about 0.03 electron. A positive imbalance makes Vzz more positive, but uneven p orbitals, which aren't counted, often outweigh it.", "The isomer shift is against Ir metal, from the density at the nucleus by a straight line that is fitted to the measured shifts of 7 sites. So few sites make the known error itself unsure, and five of them are complex ions, which we calculated in salts of our own choice.", "The remaining notes are on the crystal's structure and ground state.", "The magnetic order is undecided, since the lowest states are too close to rank with confidence.", "Spin–orbit coupling takes the ground state's density of states at the Fermi level from 0.76 to 1.02 per eV per atom. So large a change may come from a sharp peak, and is then unreliable."]}, "run_times": {"this_property": ["r²SCAN single point with electric field gradients (22 atoms, 500 k-points, spin-polarised): 16 min on 16 vCPUs (Intel Xeon).", "r²SCAN single point with electric field gradients on a coarser k-mesh as a check (22 atoms, 256 k-points, spin-polarised): 8.6 min on 16 vCPUs (Intel Xeon).", "r²SCAN single point (22 atoms, 256 k-points, spin-polarised): 3.8 min on 16 vCPUs (AMD EPYC).", "Together these used 7.5 vCPU-hours."]}}